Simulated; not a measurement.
{"series": "Core levels after a step on α-cristobalite SiO₂(101) with 4.9 single silanols per nm²: first MEt₃ binds at O–H and loses Et as C₂H₆; and in this step O₃ enters the grafted atom's bond to Et", "what_changes": "the central atom M", "about": "These values are gathered from the members' own records, and the series may have further members that aren't given here. A pair of members is compared in the methods that have both. The methods disagree on it if two put it in opposite orders, each by more than any stated margin, and it's otherwise too close to tell if one is within that margin. Signs are counted likewise. A percentage is null where the mean size is within the margin. Agreement between methods doesn't show that they're right.", "quantities": [{"quantity": "O 1s binding energy from the clean face's vacuum level, in eV", "methods_and_checks": ["Plane-wave PAW DFT in VASP 6.6.1, as the difference of total energies with and without a core hole, corrected on a surface for the hole's periodic images. Each functional takes the same structure, which r²SCAN+rVV10 in our DFT code relaxed, mostly from a learned potential's proposal. Each element's binding energies are tied to one measured line, so the functionals' agreement on their size shows little, and it's their changes between members that test them. The runs have a frozen core, and on our test molecules r²SCAN's 2p shifts of Al, Si, P and S were on average 6 to 7% larger than all-electron PySCF's, by up to 0.6 eV, and some metals' were off by as large a share or more. A small shift whose initial- and final-state parts nearly cancel can be off by a larger one. A member with unlike atoms of an element gives the sort that its note names. Unless the quantity names an element, that atom can be of another element from one member to the next, as the one that binds comes first. Outside metals each face has its own zero, its vacuum level, so a change of binding energy between faces includes that of their potentials, and spectra wouldn't show it as it stands. Members can differ in their site and coverage, and their own records have the known errors."], "members": [{"member": "Al", "note": "1s of O in C4H10AlO3, bonded to O and Al; its sort is unchecked against measurements", "r²SCAN": 537.61, "HSE06": 537.72, "PBEsol": 537.63}, {"member": "Ga", "note": "1s of O in C4H10GaO3, bonded to O and Ga; its sort is unchecked against measurements", "r²SCAN": 537.66, "HSE06": 537.77, "PBEsol": 537.71}, {"member": "In", "note": "1s of O in C4H10InO3, bonded to O and In; its sort is unchecked against measurements", "r²SCAN": 537.78, "HSE06": 537.87, "PBEsol": 537.83}], "agreement": {"margin": 0.1, "all methods": {"on_each_member's_sign": {"agree": 3, "disagree": 0}, "on_each_pair's_order": {"agree": 1, "disagree": 0, "too_close_to_tell": 2}}, "HSE06 against r²SCAN": {"on_each_member's_sign": {"agree": 3, "disagree": 0}, "on_each_pair's_order": {"agree": 1, "disagree": 0, "too_close_to_tell": 2}, "mean_difference": 0.103, "mean_absolute_difference_as_percent_of_the_mean_size": 0.0, "mean_absolute_difference_in_changes_between_members_as_percent_of_their_mean_size": 11.8}, "PBEsol against r²SCAN": {"on_each_member's_sign": {"agree": 3, "disagree": 0}, "on_each_pair's_order": {"agree": 2, "disagree": 0, "too_close_to_tell": 1}, "mean_difference": 0.04, "mean_absolute_difference_as_percent_of_the_mean_size": 0.0, "mean_absolute_difference_in_changes_between_members_as_percent_of_their_mean_size": 17.6}}}, {"quantity": "C 1s binding energy from the clean face's vacuum level, in eV", "methods_and_checks": ["Plane-wave PAW DFT in VASP 6.6.1, as the difference of total energies with and without a core hole, corrected on a surface for the hole's periodic images. Each functional takes the same structure, which r²SCAN+rVV10 in our DFT code relaxed, mostly from a learned potential's proposal. Each element's binding energies are tied to one measured line, so the functionals' agreement on their size shows little, and it's their changes between members that test them. The runs have a frozen core, and on our test molecules r²SCAN's 2p shifts of Al, Si, P and S were on average 6 to 7% larger than all-electron PySCF's, by up to 0.6 eV, and some metals' were off by as large a share or more. A small shift whose initial- and final-state parts nearly cancel can be off by a larger one. A member with unlike atoms of an element gives the sort that its note names. Unless the quantity names an element, that atom can be of another element from one member to the next, as the one that binds comes first. Outside metals each face has its own zero, its vacuum level, so a change of binding energy between faces includes that of their potentials, and spectra wouldn't show it as it stands. Members can differ in their site and coverage, and their own records have the known errors."], "members": [{"member": "Al", "note": "1s of C in C4H10AlO3, bonded to 2 H, O and C; its sort is unchecked against measurements", "r²SCAN": 291.37, "HSE06": 291.44, "PBEsol": 291.32}, {"member": "Ga", "note": "1s of C in C4H10GaO3, bonded to 2 H, O and C; its sort is unchecked against measurements", "r²SCAN": 291.38, "HSE06": 291.44, "PBEsol": 291.32}, {"member": "In", "note": "1s of C in C4H10InO3, bonded to 2 H, O and C; its sort is unchecked against measurements", "r²SCAN": 291.89, "HSE06": 291.98, "PBEsol": 291.82}], "agreement": {"margin": 0.1, "all methods": {"on_each_member's_sign": {"agree": 3, "disagree": 0}, "on_each_pair's_order": {"agree": 2, "disagree": 0, "too_close_to_tell": 1}}, "HSE06 against r²SCAN": {"on_each_member's_sign": {"agree": 3, "disagree": 0}, "on_each_pair's_order": {"agree": 2, "disagree": 0, "too_close_to_tell": 1}, "mean_difference": 0.0733, "mean_absolute_difference_as_percent_of_the_mean_size": 0.0, "mean_absolute_difference_in_changes_between_members_as_percent_of_their_mean_size": 5.8}, "PBEsol against r²SCAN": {"on_each_member's_sign": {"agree": 3, "disagree": 0}, "on_each_pair's_order": {"agree": 2, "disagree": 0, "too_close_to_tell": 1}, "mean_difference": -0.06, "mean_absolute_difference_as_percent_of_the_mean_size": 0.0, "mean_absolute_difference_in_changes_between_members_as_percent_of_their_mean_size": 3.8}}}, {"quantity": "shift from the substrate's own line, of a surface atom that the species has changed, in eV", "methods_and_checks": ["Plane-wave PAW DFT in VASP 6.6.1, as the difference of total energies with and without a core hole, corrected on a surface for the hole's periodic images. Each functional takes the same structure, which r²SCAN+rVV10 in our DFT code relaxed, mostly from a learned potential's proposal. Each element's binding energies are tied to one measured line, so the functionals' agreement on their size shows little, and it's their changes between members that test them. The runs have a frozen core, and on our test molecules r²SCAN's 2p shifts of Al, Si, P and S were on average 6 to 7% larger than all-electron PySCF's, by up to 0.6 eV, and some metals' were off by as large a share or more. A small shift whose initial- and final-state parts nearly cancel can be off by a larger one. A member with unlike atoms of an element gives the sort that its note names. Unless the quantity names an element, that atom can be of another element from one member to the next, as the one that binds comes first. Outside metals each face has its own zero, its vacuum level, so a change of binding energy between faces includes that of their potentials, and spectra wouldn't show it as it stands. Members can differ in their site and coverage, and their own records have the known errors."], "members": [{"member": "Al", "note": "1s of surface O bonded to Si, and to Al of the species; its sort is unchecked against measurements", "r²SCAN": -1.26, "HSE06": -1.28, "PBEsol": -1.22}, {"member": "Ga", "note": "1s of surface O bonded to Si, and to Ga of the species; its sort is unchecked against measurements", "r²SCAN": -1.44, "HSE06": -1.44, "PBEsol": -1.37}, {"member": "In", "note": "1s of surface O bonded to Si, and to In of the species; its sort is unchecked against measurements", "r²SCAN": -1.51, "HSE06": -1.52, "PBEsol": -1.43}], "agreement": {"margin": 0.1, "all methods": {"on_each_member's_sign": {"agree": 3, "disagree": 0}, "on_each_pair's_order": {"agree": 2, "disagree": 0, "too_close_to_tell": 1}}, "HSE06 against r²SCAN": {"on_each_member's_sign": {"agree": 3, "disagree": 0}, "on_each_pair's_order": {"agree": 2, "disagree": 0, "too_close_to_tell": 1}, "mean_difference": -0.01, "mean_absolute_difference_as_percent_of_the_mean_size": 0.7, "mean_absolute_difference_in_changes_between_members_as_percent_of_their_mean_size": 8.0}, "PBEsol against r²SCAN": {"on_each_member's_sign": {"agree": 3, "disagree": 0}, "on_each_pair's_order": {"agree": 2, "disagree": 0, "too_close_to_tell": 1}, "mean_difference": 0.0633, "mean_absolute_difference_as_percent_of_the_mean_size": 4.5, "mean_absolute_difference_in_changes_between_members_as_percent_of_their_mean_size": 16.0}}}]}